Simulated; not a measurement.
{"compound": "Co(C7H9N)2(hfac)2", "formula": "C24H20CoF12N2O4", "g_per_mol": 687.3, "ligands_with_charges_guessed_from_their_bond_lengths": {"C7H9N": "CCc1ccncc1, bound by 1 N", "hfac": "FC(F)(F)C(=O)C=C([O-])C(F)(F)F, bound by 2 O"}, "crystal": "The start is a measured structure (at 296 K, Mičová et al., 2023, doi:10.1039/D3DT00990D; COD 7712952). Some of its sites were disordered, and only one of each was kept. As it's used here, it's in P2_1/c and is made of molecules, with 2 C24H20CoF12N2O4 in a primitive cell.", "method": "Plane-wave PAW DFT in VASP 6.6.1, at 520 eV, without spin–orbit coupling. rev-vdW-DF2 relaxed the crystal, with its cell and in its starting symmetry unless a mode at Γ proved clearly unstable, and the free molecule. r²SCAN-D4, r²SCAN+rVV10 and, in all but the dearest crystals, PBE0-D4 are single points on those structures. The compound is taken to stay this crystal and to evaporate whole: melting, other crystal forms, the loss of a ligand and decomposition weren't calculated, so a value doesn't show that it can be sublimed. Each molecule is in a cube that keeps it over 9 Å from its images, with a dipole correction. The crystal's k-mesh is 2×2×1 for its energies, in a primitive cell of 7.9×9.0×19.5 Å, and repeats over at least 10.5 Å for its relaxation. PBE0's exact exchange is cut off at 7 Å in both phases. No larger or smaller molecule was tried in the vapour. Its vibrations weren't calculated, so it has no vapour pressure, and the crystal's stability is untested.", "known_errors": ["In a check against measurements, rev-vdW-DF2 met our marks for enthalpies and temperatures, but missed our mark for changes between like compounds. They're mostly halides, carbonyls, cyclopentadienyls and β-diketonates, with no amide or alkoxide. Some vibrations, single points and gases' shapes were redone after its first scores.", "On 69 measured crystals the enthalpy's mean error was 13% in rev-vdW-DF2, 13% in r²SCAN-D4, 19% in r²SCAN+rVV10 and 11% in PBE0-D4, with biases of +8%, +3%, +17% and +3%. Part of that is the measurements', as two of one compound differ by 13% on average, in the 39 that have several. In rev-vdW-DF2 the change between 92 like pairs was off by 14 kJ/mol (81% of its mean size), with the right sign in 40 of the 53 changes of 10 kJ/mol or more.", "On 29, the kelvins at which a measured pressure is reached were off by 8%, 12%, 8% and 12%, in that order of methods, and the pressures by a mean 1.0, 1.6, 1.0 and 1.7 powers of ten. For the 16 metal-organics, hypothetical packings included, log10 of the calculated pressure over the measured one averaged +1.2, +1.9, +0.1 and +2.4, and 9 M(acac)3's entropies of sublimation were 12 to 20% too high, which r²SCAN+rVV10's high enthalpies offset.", "Hypothetical packings were off by 24% in 25 enthalpies and 15% in 6 temperatures, in rev-vdW-DF2. The worst temperature, ZrBr4's, was off by -44%.", "A second DFT program, our DFT code, repeated 44 early crystals' static energies on the same structures. It differed by a mean 1.5% in r²SCAN+rVV10, but was always lower in rev-vdW-DF2: by 4 to 7% for compounds with carbon, and by up to 18% for halides.", "In small crystals, 680 eV (six tested) or finer grids (five) moved the static energies by 0.6% at most. Another 3 Å on the least vacuum and the mesh's least repeat (eleven) moved them by up to 0.3%, or 2% in SbI3. A larger cell for the vibrations moved six crystals' entropies by up to 1.6%, and their lowest optical modes by up to 7%, but in 39 whose first cell had forces of over 0.04 eV/Å it moved the entropy by up to 6%, and in 17 of those a low mode by 10 to 58%. ", "For a random 30 early molecules of over 35 atoms, a longer search of the gas's shapes, from another seed, gained at most 0.6 kJ/mol (0.3% of the static energy). "], "spin": {"net_unpaired_electrons": "3", "about": "The lowest that was found in r²SCAN, for the molecule in its starting shape. It's held in both phases, with the crystal's molecules parallel.", "others_in_kJ_per_mol_above_it": {"1": 43, "5": 219}}, "sublimation": [{"change": "Co(C7H9N)2(hfac)2, crystal → Co(C7H9N)2(hfac)2, gas", "static_energy_kJ_per_mol": {"rev-vdW-DF2": 165.5, "r²SCAN-D4": 157.9, "r²SCAN+rVV10": 189.1, "PBE0-D4": 143.0, "range": "46.1 kJ/mol, 28% of their mean size"}, "enthalpy_at_298_K_kJ_per_mol_guessed_as_2RT_less": {"rev-vdW-DF2": 160.6, "r²SCAN-D4": 153.0, "r²SCAN+rVV10": 184.2, "PBE0-D4": 138.1, "range": "46.1 kJ/mol, 29% of their mean size"}}], "parts_of_the_first_static_energy_kJ_per_mol": {"parting_the_rigid_molecules_in_rev-vdW-DF2": 181.9, "their_relaxing_in_the_gas_in_rev-vdW-DF2": -16.3, "the_D4_term_of_r²SCAN-D4": 100.4, "the_D4_term_of_PBE0-D4": 162.0}, "in_rev-vdW-DF2": {"mean_bonds_Å": {"measured": {"Co–O": 2.053, "Co–N": 2.136}, "relaxed_crystal": {"Co–O": 2.023, "Co–N": 2.134}, "gas": {"Co–O": 2.021, "Co–N": 2.116}}, "crystal": {"density_g_per_cm3": 1.681, "short_contacts_between_molecules_Å": {"O···H": 2.43, "C···H": 2.82, "F···H": 2.53}, "space_group": "P2_1/c", "hall_symbol": "-P 2ybc", "cell_Å_and_degrees": [7.91, 8.959, 19.469, 90.0, 100.234, 90.0], "fractional_sites": "Co 0.5000 0.5000 0.0000; F 0.7518 0.0593 0.9371; F 0.9377 0.1420 0.0266; F 0.7691 0.9526 0.0398; F 0.4331 0.1065 0.2008; F 0.1977 0.2206 0.1502; F 0.4005 0.3466 0.2177; O 0.6236 0.3106 0.9829; O 0.4013 0.4007 0.0780; N 0.7191 0.5695 0.0734; C 0.5693 0.1756 0.0835; C 0.8478 0.7279 0.1680; C 0.0261 0.5782 0.1086; C 0.7055 0.6687 0.1240; C 0.8783 0.5254 0.0665; C 0.6445 0.2003 0.0246; C 0.4527 0.2760 0.1049; C 0.0133 0.6829 0.1610; C 0.7754 0.0862 0.0070; C 0.3714 0.2354 0.1686; C 0.1477 0.8698 0.2546; C 0.1737 0.7395 0.2072; H 0.5990 0.0726 0.1128; H 0.8274 0.8088 0.2075; H 0.1517 0.5378 0.1007; H 0.5749 0.7020 0.1286; H 0.8851 0.4441 0.0253; H 0.2717 0.9089 0.2836; H 0.0869 0.9652 0.2240; H 0.0669 0.8387 0.2929; H 0.2334 0.6441 0.2388; H 0.2667 0.7700 0.1734"}, "gas": {"Co(C7H9N)2(hfac)2": {"search": "The learned potential OrbMol-v2 relaxed 40 shaken starts, with any groups turned, and no other isomer tried. DFT relaxed the shape that it has in the crystal's start, and the potential's lowest. The second ended lower, by 5.2 kJ/mol.", "ligand_atoms_at_bonding_distance": "Co has 2 N and 4 O", "dipole_D_in_r²SCAN": 0.05, "structure_Å": "Co -0.001 -0.006 -0.005; F 4.776 -2.383 0.294; F 3.740 -2.467 -1.640; F 4.525 -0.554 -0.896; F 2.260 -2.480 4.152; F 0.100 -2.776 3.887; F 0.878 -0.800 4.455; F -3.650 2.662 1.575; F -4.455 0.679 1.078; F -4.777 2.370 -0.287; F -2.273 2.465 -4.158; F -0.096 2.661 -3.965; F -0.984 0.710 -4.454; O 1.718 -0.867 -0.633; O 0.127 -0.979 1.760; O -1.708 0.869 0.629; O -0.135 0.960 -1.776; N 1.140 1.567 0.833; N -1.145 -1.578 -0.841; C 2.399 -1.724 1.507; C -2.398 1.727 -1.508; C 1.605 3.042 2.665; C 2.952 3.131 0.695; C -2.966 -3.131 -0.699; C -1.611 -3.063 -2.665; C 0.863 2.031 2.066; C 2.166 2.117 0.159; C -2.177 -2.118 -0.167; C -0.866 -2.052 -2.070; C 2.559 -1.407 0.150; C 1.201 -1.497 2.199; C -2.546 1.425 -0.147; C -1.210 1.477 -2.211; C 2.682 3.616 1.980; C -2.694 -3.628 -1.980; C 3.910 -1.715 -0.520; C 1.120 -1.899 3.682; C -3.869 1.792 0.549; C -1.149 1.841 -3.704; C 4.698 4.038 3.420; C -4.714 -4.054 -3.413; C 3.546 4.668 2.620; C -3.559 -4.681 -2.614; H 3.225 -2.193 2.035; H -3.223 2.201 -2.031; H 1.337 3.382 3.669; H 3.774 3.543 0.105; H -3.792 -3.536 -0.109; H -1.342 -3.411 -3.665; H 0.014 1.566 2.573; H 2.349 1.718 -0.842; H -2.361 -1.712 0.831; H -0.014 -1.593 -2.577; H 5.321 4.816 3.884; H 4.311 3.385 4.217; H 5.340 3.427 2.767; H -4.330 -3.404 -4.213; H -5.354 -3.441 -2.761; H -5.338 -4.834 -3.873; H 3.956 5.332 1.842; H 2.931 5.292 3.289; H -3.967 -5.343 -1.833; H -2.946 -5.307 -3.283"}}}, "run_times": ["r²SCAN single point on a molecule, to choose its spin, in VASP, 3 runs (63 atoms): 297 to 724 s each on 16 vCPUs (AMD EPYC).", "rev-vdW-DF2 relaxation of a crystal and its cell in VASP (126 atoms): 4,398 s on 16 vCPUs (AMD EPYC).", "single points on a crystal, up to r²SCAN+rVV10, in VASP (126 atoms): 1,863 s on 16 vCPUs (AMD EPYC).", "single points on a crystal, up to PBE0, in VASP (126 atoms): 4,877 s on 32 vCPUs (AMD EPYC).", "rev-vdW-DF2 single point on a molecule in its crystal's shape, in VASP (63 atoms): 1,644 s on 16 vCPUs (AMD EPYC).", "a search of a molecule's shapes, with the learned potential OrbMol-v2 (63 atoms): 203 s on 8 vCPUs (AMD EPYC).", "rev-vdW-DF2 relaxation of a molecule in VASP, 2 runs (63 atoms): 4,482 to 8,027 s each on 16 vCPUs (AMD EPYC).", "single points on a molecule, up to r²SCAN+rVV10, in VASP (63 atoms): 3,625 s on 16 vCPUs (AMD EPYC).", "single points on a molecule, up to PBE0, in VASP (63 atoms): 9,374 s on 16 vCPUs (AMD EPYC)."]}